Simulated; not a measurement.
{"formula": "NaNS2O4F2", "space_group": "P2_1/c", "property": "Bader charges", "method": {"name": "r²SCAN, with Bader's analysis of the density", "program": "our DFT code", "known_error": "In our tests on over 100 crystals, our DFT code's and VASP's mean charges of an element differed by 0.01 e in the median, and by about 0.3 e at most, in perchlorates, where our DFT code's match a calculation with all the electrons."}, "notes": ["A Bader charge is not an oxidation state: in a salt it's usually smaller, and in an alloy it also counts how the atoms share the space.", "Our own script averages the atoms' charges, and gives any maximum of the density on a bond between two like atoms of a non-metal or metalloid to those atoms.", "The remaining notes are on the crystal's structure and ground state.", "The gap in r²SCAN is typically 20 to 30% too narrow, by our tests."], "values": {"mean_charges_e": {"Na": 0.91, "N": -1.77, "S": 3.92, "O": -1.39, "F": -0.72}, "mean_basin_volumes_Å3": {"Na": 8.6, "N": 16.3, "S": 4.1, "O": 18.2, "F": 16.0}}, "structure": {"cell": {"a": 7.424, "b": 9.132, "c": 8.859, "beta": 106.33}, "sites": [["Na", "4e", 0.2552, 0.013, 0.4364], ["N", "4e", 0.3204, 0.6993, 0.1421], ["S", "4e", 0.122, 0.725, 0.6103], ["S", "4e", 0.4893, 0.2247, 0.7688], ["O", "4e", -0.0151, 0.6656, 0.0451], ["O", "4e", 0.0951, 0.6319, 0.7314], ["O", "4e", 0.3408, 0.1727, 0.2541], ["O", "4e", 0.4933, 0.14, 0.6329], ["F", "4e", 0.1177, 0.6188, 0.4696], ["F", "4e", 0.4605, 0.1062, 0.8891]], "relaxed_in": "r²SCAN", "starting_structure": "a measured one from the Crystallography Open Database"}, "ground_state": {"method": "r²SCAN", "program": "our DFT code", "energy_above_hull_meV_per_atom": 109, "magnetic_order": "none"}, "notes_on_the_results": {"notes": ["The basins leave out 4% of the cell, where the density is under 0.001 electrons per bohr³."]}, "run_times": {"this_property": ["Our DFT code, r²SCAN single point with Bader charges (40 atoms, 72 k-points): 40 s on 16 vCPUs (AMD EPYC)."]}}